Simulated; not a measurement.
{"formula": "SrAl2Si2", "space_group": "P-3m1", "property": "Seebeck coefficient against doping and temperature", "of": {"carriers": "holes"}, "method": {"name": "Boltzmann equation at a constant relaxation time, on HSE06's bands with spin–orbit coupling, as our own script fitted them to its levels and r²SCAN's", "program": "The DFT code and BoltzTraP2 26.3.1", "known_error": "In our tests on five undoped semimetals at 300 K, it had the wrong sign in two, and missed the measured coefficients by 8 to 79 μV/K, while it gave another, Fe₂VAl, a false gap of about 1 eV. In later tests with the DFT code on ScAs and WSi₂, whose bands overlap by over 1 eV, it had the right signs, and missed their small coefficients by up to 7 μV/K. Our only test on a doped crystal whose bands overlap by over 0.1 eV in r²SCAN was Cu₃SbSe₄, which is really a semiconductor, and there it missed measured coefficients by up to 370 μV/K."}, "notes": ["BoltzTraP2 interpolated the bands from 636 k-points that symmetry leaves distinct, and misses further points near the edges by about 4 meV.", "Each mass is that of one parabolic band with as many holes and the same conductivity or Seebeck coefficient. Those are of the holes alone, and count the undoped crystal's own among them.", "The values without an axis are for grains of all orientations side by side.", "While one sign of carrier conducts, the coefficient depends on how the relaxation time changes with energy, and not on its length. The second set of values has scattering in proportion to the density of states, which in doped crystals missed measurements by more, nearly always falling short, and sometimes had the wrong sign. Among undoped semimetals it had the measured sign in CoSi, NbP, NbAs, TaAs and ScAs, but on r²SCAN's bands not in Fe₂VAl.", "Doping only moves the Fermi level in the static crystal's bands, which is crude at 10²¹ per cm³. Phonon drag and polarons are left out, and whether the crystal can be so doped or so heated isn't calculated."], "caution": "Some of these results are doubtful; see the notes after them.", "values": {"net_doping_per_cm3": [1e+18, 1e+19, 1e+20, 1e+21], "seebeck_coefficient_microvolt_per_K": {"300 K": [-47, -39, 43, 29], "600 K": [-61, -54, 18, 57], "900 K": [-66, -61, -11, 80]}, "seebeck_coefficient_with_scattering_by_density_of_states_microvolt_per_K": {"300 K": [-5, 2, 33, 8], "600 K": [-22, -18, 12, 12], "900 K": [-39, -36, -15, 17]}, "seebeck_coefficient_by_axis_microvolt_per_K": {"a": {"300 K": [-58, -51, 36, 30], "600 K": [-77, -72, -2, 58], "900 K": [-87, -83, -37, 81]}, "c": {"300 K": [26, 33, 70, 28], "600 K": [49, 56, 102, 55], "900 K": [64, 69, 107, 79]}}, "conductivity_over_relaxation_time_1e18_per_ohm_m_s": {"300 K": [8.5, 8.2, 9.2, 54], "600 K": [14, 13, 13, 53], "900 K": [20, 20, 19, 51]}, "conductivity_over_relaxation_time_by_axis_1e18_per_ohm_m_s": {"a": {"300 K": [11, 11, 11, 55], "600 K": [18, 17, 16, 54], "900 K": [26, 26, 23, 53]}, "c": {"300 K": [3.2, 3.3, 5.4, 53], "600 K": [5.4, 5.5, 7.2, 50], "900 K": [8.5, 8.6, 10, 46]}}, "undoped_seebeck_coefficient_microvolt_per_K": {"300 K": -48, "600 K": -61, "900 K": -67}, "undoped_seebeck_coefficient_with_scattering_by_density_of_states_microvolt_per_K": {"300 K": -6, "600 K": -23, "900 K": -39}, "undoped_seebeck_coefficient_by_axis_microvolt_per_K": {"a": {"300 K": -59, "600 K": -78, "900 K": -88}, "c": {"300 K": 25, "600 K": 48, "900 K": 63}}, "undoped_conductivity_over_relaxation_time_1e18_per_ohm_m_s": {"300 K": 8.5, "600 K": 14, "900 K": 20}, "undoped_conductivity_over_relaxation_time_by_axis_1e18_per_ohm_m_s": {"a": {"300 K": 11, "600 K": 18, "900 K": 26}, "c": {"300 K": 3.2, "600 K": 5.4, "900 K": 8.5}}, "undoped_carriers_of_each_sign_per_cm3": {"300 K": 4.2e+19, "600 K": 7.1e+19, "900 K": 1.1e+20}, "fermi_level_below_the_valence_band_top_eV": {"300 K": [0.09, 0.09, 0.15, 0.46], "600 K": [0.1, 0.1, 0.15, 0.45], "900 K": [0.1, 0.11, 0.15, 0.44]}, "conductivity_mass_in_electron_masses": {"300 K": [0.33, 0.33, 0.35, 0.52], "600 K": [0.37, 0.37, 0.39, 0.54], "900 K": [0.41, 0.41, 0.43, 0.56]}, "seebeck_mass_in_electron_masses": {"300 K": [0.57, 0.57, 0.56, 0.97], "600 K": [0.59, 0.59, 0.61, 0.96], "900 K": [0.68, 0.68, 0.7, 0.97]}, "highest_power_factor_over_relaxation_time_1e10_W_per_m_K2_s": {"300 K": 5.7, "600 K": 18, "900 K": 33}, "doping_at_that_power_factor_per_cm3": {"300 K": 7e+20, "600 K": 7e+20, "900 K": 1e+21}, "seebeck_coefficient_at_that_power_factor_microvolt_per_K": {"300 K": 38, "600 K": 66, "900 K": 80}, "overlap_of_these_bands_eV": 0.12}, "structure": {"cell": {"a": 4.191, "c": 7.443}, "sites": [["Sr", "1a", 0, 0, 0], ["Al", "2d", "1/3", "2/3", 0.3755], ["Si", "2d", "1/3", "2/3", 0.7226]], "relaxed_in": "r²SCAN", "starting_structure": "a calculated one from the Materials Project"}, "ground_state": {"method": "r²SCAN", "program": "dft", "energy_above_hull_meV_per_atom": 0, "magnetic_order": "none"}, "notes_on_the_results": {"notes": ["The bands are r²SCAN's, corrected by a fit to HSE06's own levels at 60 k-points. Near the edges the fit misses a point that is left out of it by about 2 meV, on average.", "The bands have an overlap of 0.12 eV, against an overlap of 0.28 eV in r²SCAN with spin–orbit coupling. A narrow gap or an overlap can change much with the method, and these results with it.", "Within 0.3 eV of their top, the valence bands have maxima at Γ (one valley) and at Γ (one valley, 0.04 eV lower).", "If the real crystal has a gap, even HSE06 may leave it too narrow or closed, since the structure was relaxed without one, which can move the bonds that set it.", "The undoped crystal's own electrons and holes change the coefficient by 10 μV/K or more up to 10²⁰ per cm³ at 300 K, up to 10²⁰ at 600 K and up to 10²⁰ at 900 K, and the second set's often at heavier doping and lower temperature too. Those values, of which some even have their sign reversed, hang on the overlap, and on giving electrons and holes the same relaxation time.", "The undoped values hang on the overlap, and the coefficient above all on the assumption that electrons and holes have the same relaxation time.", "The highest power factor is sought among the dopings of 10¹⁷ to 10²¹ per cm³ that give the coefficient the carriers' own sign, and leave the Fermi level within 0.5 eV of the overlap. At 900 K it is still rising at one of those limits. At 300, 600 and 900 K its coefficient is under 100 μV/K in size, so the carriers' own conduction of heat would leave a poor thermoelectric.", "The remaining notes are on the crystal's structure and ground state.", "Learned potentials relaxed some other structures of this formula and put them higher, and DFT didn't calculate them, so one may still be lower."]}, "run_times": {"this_property": ["r²SCAN+SOC single point with band energies, 7 runs (5 atoms, 576 k-points): from 6 s (bands at 17 k-points) to 18 s (bands at 254 k-points) on 16 vCPUs (AMD EPYC), summing to 76 s.", "Gaussian-process model of a hybrid's correction to the bands, 3 runs: 1 to 2 s each on 4 vCPUs, summing to 5 s.", "HSE06+SOC single point with band energies, 2 runs (5 atoms, 75 k-points, light settings): 2.9 min (bands at 20 k-points) and 3.5 min (bands at 28 k-points) on 16 vCPUs (AMD EPYC).", "BoltzTraP2, band interpolation and Boltzmann transport (5 atoms, 5 bands, 636 irreducible k-points): 28 s on 4 vCPUs (Intel Xeon).", "BoltzTraP2, band interpolation and search for valleys (5 atoms, 5 bands, 636 irreducible k-points): 26 s on 4 vCPUs (Intel Xeon).", "Together these used 2.1 vCPU-hours."]}}